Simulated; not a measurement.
{"formula": "CaZn3F8", "space_group": "Cm", "property": "infrared spectrum", "method": {"name": "r²SCAN, from the harmonic vibrations at Γ and the Born charges", "program": "dft", "known_error": "In our tests of r²SCAN on 200 measured infrared and Raman lines of 41 crystals, half of the frequencies were within 1.6% and nine in ten within 7%, soft ones worst, but no intensity was compared with a measurement."}, "notes": ["By symmetry, the optical modes are 22A′ + 11A″, seen in both Raman and infrared spectra.", "Only a few kinds of bond are examined in naming a mode's motion, so it may also stretch others.", "The lines are at their harmonic, transverse frequencies. Stability away from Γ wasn't calculated. Intensities are areas, averaged over directions and for a mole of the formula as it's written. A relative one has the largest as 100. Brackets give the direction of the field that is absorbed. Only the main shares of the kinetic energy are given.", "The remaining notes are on the crystal's structure and ground state.", "The gap of a halide in r²SCAN is typically 25 to 35% too narrow, by our tests."], "caution": "Some of these results are doubtful; see the notes after them.", "structure": {"cell": {"a": 12.441, "b": 3.9, "c": 6.498, "beta": 95.26}, "sites": [["Ca", "2a", 0, 0, 0], ["Zn", "2a", 0.1715, 0, 0.5673], ["Zn", "2a", 0.282, 0, 0.1366], ["Zn", "2a", 0.4728, 0, 0.5203], ["F", "2a", 0.1365, 0, 0.2487], ["F", "2a", 0.1794, 0, 0.8729], ["F", "2a", 0.3141, 0, 0.462], ["F", "2a", 0.4589, 0, 0.2098], ["F", "2a", 0.4603, 0, 0.8263], ["F", "2a", 0.6403, 0, 0.5563], ["F", "2a", 0.819, 0, 0.0864], ["F", "2a", 0.9989, 0, 0.5697]], "relaxed_in": "r²SCAN", "starting_structure": "a calculated one from the Alexandria database"}, "values": {"infrared_active_lines": 33, "strongest_line_cm-1": 360, "its_intensity_km_per_mol": 345, "total_intensity_km_per_mol": 2807, "highest_polar_longitudinal_frequency_cm-1": 546, "lines": [{"frequency_cm-1": 83, "symmetry": "A′ (⊥ b)", "relative_intensity": 5, "raman_active": true, "kinetic_energy": "Zn 61%, F 36%"}, {"frequency_cm-1": 88, "symmetry": "A″ (∥ b)", "relative_intensity": 0, "raman_active": true, "kinetic_energy": "Zn 66%, F 33%"}, {"frequency_cm-1": 93, "symmetry": "A″ (∥ b)", "relative_intensity": 2, "raman_active": true, "kinetic_energy": "F 80%, Zn 17%"}, {"frequency_cm-1": 97, "symmetry": "A′ (⊥ b)", "relative_intensity": 9, "raman_active": true, "kinetic_energy": "F 74%, Zn 19%"}, {"frequency_cm-1": 116, "symmetry": "A″ (∥ b)", "relative_intensity": 3, "raman_active": true, "kinetic_energy": "Zn 45%, F 30%, Ca 25%"}, {"frequency_cm-1": 124, "symmetry": "A′ (⊥ b)", "relative_intensity": 15, "raman_active": true, "kinetic_energy": "F 40%, Zn 38%, Ca 22%"}, {"frequency_cm-1": 140, "symmetry": "A′ (⊥ b)", "relative_intensity": 2, "raman_active": true, "kinetic_energy": "F 78%, Zn 18%"}, {"frequency_cm-1": 149, "symmetry": "A″ (∥ b)", "relative_intensity": 0, "raman_active": true, "kinetic_energy": "F 85%"}, {"frequency_cm-1": 151, "symmetry": "A′ (⊥ b)", "relative_intensity": 21, "raman_active": true, "kinetic_energy": "F 69%, Ca 20%"}, {"frequency_cm-1": 154, "symmetry": "A″ (∥ b)", "relative_intensity": 3, "raman_active": true, "kinetic_energy": "Zn 40%, Ca 31%, F 29%"}, {"frequency_cm-1": 176, "symmetry": "A′ (⊥ b)", "relative_intensity": 47, "raman_active": true, "kinetic_energy": "F 74%, Zn 26%"}, {"frequency_cm-1": 182, "symmetry": "A″ (∥ b)", "relative_intensity": 51, "raman_active": true, "kinetic_energy": "F 68%, Zn 28%"}, {"frequency_cm-1": 200, "symmetry": "A′ (⊥ b)", "relative_intensity": 22, "raman_active": true, "kinetic_energy": "Zn 59%, F 31%"}, {"frequency_cm-1": 207, "symmetry": "A′ (⊥ b)", "relative_intensity": 34, "raman_active": true, "kinetic_energy": "F 71%, Zn 26%"}, {"frequency_cm-1": 213, "symmetry": "A′ (⊥ b)", "relative_intensity": 37, "raman_active": true, "kinetic_energy": "F 70%, Ca 17%"}, {"frequency_cm-1": 218, "symmetry": "A″ (∥ b)", "relative_intensity": 26, "raman_active": true, "kinetic_energy": "F 91%"}, {"frequency_cm-1": 234, "symmetry": "A′ (⊥ b)", "relative_intensity": 2, "raman_active": true, "kinetic_energy": "Zn 65%, Ca 24%"}, {"frequency_cm-1": 245, "symmetry": "A′ (⊥ b)", "relative_intensity": 58, "raman_active": true, "kinetic_energy": "F 81%, Zn 17%", "motion": "stretches Zn–F"}, {"frequency_cm-1": 269, "symmetry": "A′ (⊥ b)", "relative_intensity": 11, "raman_active": true, "kinetic_energy": "F 69%, Ca 21%"}, {"frequency_cm-1": 281, "symmetry": "A′ (⊥ b)", "relative_intensity": 6, "raman_active": true, "kinetic_energy": "F 81%, Zn 18%", "motion": "stretches Zn–F"}, {"frequency_cm-1": 290, "symmetry": "A′ (⊥ b)", "relative_intensity": 21, "raman_active": true, "kinetic_energy": "F 61%, Zn 22%, Ca 18%"}, {"frequency_cm-1": 301, "symmetry": "A′ (⊥ b)", "relative_intensity": 22, "raman_active": true, "kinetic_energy": "F 51%, Zn 38%"}, {"frequency_cm-1": 320, "symmetry": "A″ (∥ b)", "relative_intensity": 93, "raman_active": true, "kinetic_energy": "F 74%, Ca 23%"}, {"frequency_cm-1": 323, "symmetry": "A′ (⊥ b)", "relative_intensity": 36, "raman_active": true, "kinetic_energy": "F 79%, Zn 19%", "motion": "stretches Zn–F"}, {"frequency_cm-1": 345, "symmetry": "A′ (⊥ b)", "relative_intensity": 16, "raman_active": true, "kinetic_energy": "F 81%, Zn 15%", "motion": "stretches Zn–F"}, {"frequency_cm-1": 360, "symmetry": "A′ (⊥ b)", "relative_intensity": 100, "raman_active": true, "kinetic_energy": "F 85%", "motion": "stretches Zn–F"}, {"frequency_cm-1": 374, "symmetry": "A″ (∥ b)", "relative_intensity": 23, "raman_active": true, "kinetic_energy": "F 92%", "motion": "stretches Zn–F"}, {"frequency_cm-1": 405, "symmetry": "A′ (⊥ b)", "relative_intensity": 41, "raman_active": true, "kinetic_energy": "F 88%", "motion": "stretches Zn–F"}, {"frequency_cm-1": 443, "symmetry": "A′ (⊥ b)", "relative_intensity": 9, "raman_active": true, "kinetic_energy": "F 97%", "motion": "stretches Zn–F"}, {"frequency_cm-1": 444, "symmetry": "A″ (∥ b)", "relative_intensity": 76, "raman_active": true, "kinetic_energy": "F 86%", "motion": "stretches Zn–F"}, {"frequency_cm-1": 473, "symmetry": "A′ (⊥ b)", "relative_intensity": 7, "raman_active": true, "kinetic_energy": "F 97%", "motion": "stretches Zn–F"}, {"frequency_cm-1": 500, "symmetry": "A″ (∥ b)", "relative_intensity": 0, "raman_active": true, "kinetic_energy": "F 91%", "motion": "stretches Zn–F"}, {"frequency_cm-1": 530, "symmetry": "A′ (⊥ b)", "relative_intensity": 15, "raman_active": true, "kinetic_energy": "F 96%", "motion": "stretches Zn–F"}]}, "ground_state": {"method": "r²SCAN", "program": "dft", "energy_above_hull_meV_per_atom": 58, "magnetic_order": "none"}, "notes_on_the_results": {"notes": ["The second strongest line, at 320 cm⁻¹, is 93% as strong as the strongest, so a small error could make them change places.", "The Born charges, as means over directions and each element's atoms, are 2.36 for Ca, 2.24 for Zn and −1.14 for F. A line's dipole needn't follow from the mean Born charges, since their principal values run from −1.65 to −0.63 for F."]}, "run_times": {"this_property": ["r²SCAN DFPT Γ-point phonons, permittivity and Born charges with their ground state (12 atoms, 60 k-points, further k-points of its own for the field's response): 17 s on 16 vCPUs (AMD EPYC)."]}}